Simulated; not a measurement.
{"formula": "Hf3O3N2", "space_group": "Cm", "property": "point defect", "of": {"defect": "Al on Hf's site", "site": ["Hf", "2a", 0, 0, 0]}, "method": {"name": "HSE06 supercell at one k-point, with the atoms held where r²SCAN left them after a search in PBEsol, and corrected for its size", "program": "VASP 6.6.1, with our DFT code for the band gap and the permittivities, and pydefect 0.10.1 for the correction", "known_error": "Only two deep acceptors' levels were checked, which were 0.06 and 0.13 eV deeper than measured; it binds localised holes less deeply than our study in r²SCAN, by up to 2 eV in the widest gaps."}, "notes": ["Charges from +1 to −1 were calculated, in a supercell of 80 atoms whose images lie 10.5 Å apart. There, at one mean-value k-point, away from Γ, VASP relaxed ten defect structures with PBEsol, and then, with r²SCAN, the best at each charge that the defect held. A relaxation stops, often at its first step in the second functional, once it is predicted to gain under 4 meV more in the first or 8 meV in the second, and that gain is counted. One that runs out of steps may have up to 50 meV left. The size correction (after Kumagai and Oba) uses a static permittivity of 12 to 22 by axis. Of three sites it is on the one that is lowest at a charge of −1, by 0.24 and 0.52 eV in PBEsol. Its other charges were started only there, and on another site its levels may differ. Of the six sites that Hf has, only three were calculated.", "Only the nearest neighbours are listed, so longer bonds may be left out.", "The remaining notes are on the crystal's structure and ground state.", "The gap in r²SCAN is typically 20 to 30% too narrow, by our tests."], "caution": "Some of these results are doubtful; see the notes after them.", "structure": {"cell": {"a": 10.465, "b": 4.037, "c": 10.541, "beta": 90.37}, "sites": [["Hf", "2a", 0, 0, 0], ["Hf", "2a", 0.0023, 0, 0.378], ["Hf", "2a", 0.0527, 0, 0.6809], ["Hf", "2a", 0.6686, 0, 0.1891], ["Hf", "2a", 0.7135, 0, 0.5004], ["Hf", "2a", 0.7164, 0, 0.8716], ["O", "2a", 0.1076, 0, 0.1846], ["O", "2a", 0.1689, 0, 0.866], ["O", "2a", 0.8147, 0, 0.3211], ["O", "2a", 0.8191, 0, 0.0563], ["O", "2a", 0.9043, 0, 0.5531], ["O", "2a", 0.9083, 0, 0.8248], ["N", "2a", 0.1591, 0, 0.5114], ["N", "2a", 0.5565, 0, 0.3553], ["N", "2a", 0.5621, 0, 0.0102], ["N", "2a", 0.6225, 0, 0.6931]], "relaxed_in": "r²SCAN", "starting_structure": "a calculated one from the Alexandria database"}, "values": {"host_band_gap_eV": 4.43, "stable_charges": [0, -1], "further_charges_may_be_stable": true, "transition_levels": [{"charges": "0/-1", "above_valence_band_eV": 0.32, "below_conduction_band_eV": 4.11}]}, "ground_state": {"method": "r²SCAN", "program": "our DFT code", "energy_above_hull_meV_per_atom": 20, "magnetic_order": "none"}, "notes_on_the_results": {"notes": ["VASP then ran HSE06 on two of the defect's structures and on the perfect cell, with the atoms held. Those are the states that were stable in r²SCAN or might become so, and the hybrid hasn't tested any other charge. The valence-band top is the perfect cell's highest level, moved by r²SCAN's step from its k-point to the true top, and the gap of 4.4 eV is HSE06's by our DFT code. These values leave out spin–orbit coupling, which narrows the ground state's gap by 0.03 eV.", "As the Fermi level rises through the gap, the defect's charge goes from 0 to −1. (0/−1) lies 0.32 eV above the valence-band top and 4.11 eV below the conduction-band bottom. No positive state was found to be stable in the gap (but no starting structure put a second hole into the first one's distortion).", "Counting from the valence-band top, the study from r²SCAN's energies, in the same gap, has (0/−1) at 0.48 eV. That study's energy at a charge of 0 isn't plain r²SCAN's, whose self-interaction tends to spread a carrier. The trapped hole's energy is taken from its orbital, as calculated in the same structure without that carrier.", "At a charge of −1, it has 2 O at 1.83 to 1.88 Å and 2 N at 2.02 Å, where Hf had 4 O at 1.99 to 2.27 Å and 2 N at 2.12 Å (of which 2 O are now 2.54 Å away). At a charge of 0, with one unpaired electron and 69% of the atoms' spin on one N, it has 2 O at 1.82 to 1.86 Å and 2 N at 1.95 to 2.03 Å, where Hf had 4 O at 1.99 to 2.27 Å and 2 N at 2.12 Å (of which 2 O are now 2.54 to 2.59 Å away).", "With self-interaction taken out, the study in r²SCAN traps a hole 0.48 eV from the valence-band top, at a charge of 0. Methods can differ by half an eV or more on such a carrier, even on one structure.", "HSE06 often makes so wide a gap too narrow, by a few tenths of an eV or, in the widest, by over 2 eV, so levels may lie further from one edge or both than is given, and one just inside the true gap may be missed.", "The remaining notes are on the crystal's structure and ground state.", "The crystal lies 20 meV per atom above another structure of this formula, one from our own calculations in space group Cmc2_1."]}, "run_times": {"this_property": ["Our DFT code, r²SCAN single point (16 atoms, 48 k-points): 20 s on 4 vCPUs (AMD EPYC).", "Our DFT code, HSE06 single point with band energies (16 atoms, 24 k-points, bands at 3 k-points): 87 s on 16 vCPUs (AMD EPYC).", "Our DFT code, r²SCAN single point with band energies (16 atoms, 98 k-points, bands at 4 k-points): 25 s on 4 vCPUs (AMD EPYC).", "Our DFT code, r²SCAN DFPT Γ-point phonons, permittivity and Born charges with their ground state (16 atoms, 48 k-points, further k-points of its own for the field's response): 89 s on 16 vCPUs (AMD EPYC).", "pydefect, finite-size charge corrections, 22 runs: 1 to 3 s each on 4 vCPUs, summing to 46 s.", "Its runs, timed or not, include those on the perfect crystal, and the semilocal search for the defect's structures."]}}